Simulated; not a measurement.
{"formula": "MnNi4Zn5", "space_group": "P4/mmm", "property": "Bader charges", "method": {"name": "r²SCAN, with Bader's analysis of the density", "program": "our DFT code", "known_error": "In our tests on over 100 crystals, our DFT code's and VASP's mean charges of an element differed by 0.01 e in the median, and by about 0.3 e at most, in perchlorates, where our DFT code's match a calculation with all the electrons."}, "notes": ["Sites are numbered by element in the order of the structure's list, and are given only where an element's atoms differ by 0.05 e or more.", "A Bader charge is not an oxidation state: in a salt it's usually smaller, and in an alloy it also counts how the atoms share the space.", "Our own script averages the atoms' charges, and gives any maximum of the density on a bond between two like atoms of a non-metal or metalloid to those atoms.", "Electrons between the atoms, as in an electride, count as an atom's unless the density has a maximum there.", "The remaining notes are on the crystal's structure and ground state.", "r²SCAN can give a metal moments that are too large, or that the real one lacks, and can choose the wrong order."], "caution": "The crystal's structure or ground state is in some doubt; see the notes after the results.", "values": {"mean_charges_e": {"Mn": 0.36, "Ni": -0.24, "Zn": 0.12}, "charges_of_unlike_sites_e": {"Zn1": 0.23, "Zn2": -0.05, "Zn3": 0.23}, "mean_basin_volumes_Å3": {"Mn": 13.2, "Ni": 12.1, "Zn": 11.9}}, "structure": {"cell": {"a": 2.724, "c": 16.304}, "sites": [["Mn", "1a", 0, 0, 0], ["Ni", "2g", 0, 0, 0.2131], ["Ni", "2g", 0, 0, 0.4044], ["Zn", "1d", 0.5, 0.5, 0.5], ["Zn", "2h", 0.5, 0.5, 0.1168], ["Zn", "2h", 0.5, 0.5, 0.3086]], "relaxed_in": "r²SCAN", "starting_structure": "a calculated one from the Alexandria database"}, "ground_state": {"method": "r²SCAN", "program": "our DFT code", "energy_above_hull_meV_per_atom": 32, "magnetic_order": "antiferromagnetic", "kind_of_order_is_decided_in_this_method": false}, "notes_on_the_results": {"notes": ["The remaining notes are on the crystal's structure and ground state.", "The crystal's relaxation moved far from the starting structure.", "The magnetic order is undecided, since the lowest states are too close to rank with confidence."]}, "run_times": {"this_property": ["Our DFT code, r²SCAN single point with Bader charges (20 atoms, 338 k-points, spin-polarised): 49 s on 16 vCPUs (AMD EPYC)."]}}